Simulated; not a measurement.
{"formula": "LaCuOS", "space_group": "P4/nmm", "property": "shifts of the vibrations at Γ with pressure", "method": {"name": "harmonic modes at Γ, from force constants by perturbation theory in r²SCAN, in cells with 2% less and more volume, with the shape and atoms relaxed", "program": "The DFT code, with our own scripts for the modes and their slopes", "known_error": "In our tests on 14 insulators without moments, half of 62 measured slopes, all under 10 cm⁻¹ per GPa, were met within 0.4, and nine in ten within 1.1."}, "notes": ["A Grüneisen parameter is −d ln ν/d ln V, and a slope is that times the frequency over the bulk modulus, both at zero pressure and 0 K.", "In our tests, two codes' Grüneisen parameters differed by up to 0.15 for lines above 170 cm⁻¹, and mostly by up to 0.4 for those from 90 to 150, and none under 90 was compared. For a line near 90 cm⁻¹ that pressure softens fast, they were −5.9 and −4.4.", "Polar modes are taken at their transverse frequencies.", "The remaining notes are on the crystal's structure and ground state.", "r²SCAN puts Cu's and Ag's filled d levels too high, so such a compound's gap is typically 0.6 to 1.1 eV too narrow, and can close."], "values": {"highest_mode_slope_cm-1_per_GPa": 3.6, "highest_mode_gruneisen_parameter": 0.68, "least_gruneisen_parameter_of_modes_from_50_cm-1": 0.68, "modes": [{"frequency_cm-1": 63, "symmetry": "Eu", "allowed_in": "infrared", "gruneisen_parameter": 4.7, "slope_cm-1_per_GPa": 3.3, "kinetic_energy_and_motion": "Cu 62%, La 32%"}, {"frequency_cm-1": 64, "symmetry": "Eg", "allowed_in": "Raman", "gruneisen_parameter": 3.6, "slope_cm-1_per_GPa": 2.5, "kinetic_energy_and_motion": "Cu 86%"}, {"frequency_cm-1": 91, "symmetry": "B1g", "allowed_in": "Raman", "gruneisen_parameter": 4.0, "slope_cm-1_per_GPa": 4.1, "kinetic_energy_and_motion": "Cu 100%"}, {"frequency_cm-1": 102, "symmetry": "A2u", "allowed_in": "infrared", "gruneisen_parameter": 2.8, "slope_cm-1_per_GPa": 3.2, "kinetic_energy_and_motion": "Cu 58%, La 35%"}, {"frequency_cm-1": 117, "symmetry": "Eg", "allowed_in": "Raman", "gruneisen_parameter": 1.2, "slope_cm-1_per_GPa": 1.6, "kinetic_energy_and_motion": "La 99%"}, {"frequency_cm-1": 145, "symmetry": "Eu", "allowed_in": "infrared", "gruneisen_parameter": 4.9, "slope_cm-1_per_GPa": 8.0, "kinetic_energy_and_motion": "S 83%; stretches Cu–S"}, {"frequency_cm-1": 164, "symmetry": "A2u", "allowed_in": "infrared", "gruneisen_parameter": 3.2, "slope_cm-1_per_GPa": 5.9, "kinetic_energy_and_motion": "S 77%, Cu 17%; stretches Cu–S"}, {"frequency_cm-1": 202, "symmetry": "A1g", "allowed_in": "Raman", "gruneisen_parameter": 0.88, "slope_cm-1_per_GPa": 2.0, "kinetic_energy_and_motion": "La 94%"}, {"frequency_cm-1": 227, "symmetry": "Eg", "allowed_in": "Raman", "gruneisen_parameter": 2.52, "slope_cm-1_per_GPa": 6.4, "kinetic_energy_and_motion": "S 86%; stretches Cu–S"}, {"frequency_cm-1": 281, "symmetry": "A1g", "allowed_in": "Raman", "gruneisen_parameter": 1.25, "slope_cm-1_per_GPa": 3.9, "kinetic_energy_and_motion": "S 94%; stretches Cu–S"}, {"frequency_cm-1": 305, "symmetry": "B1g", "allowed_in": "Raman", "gruneisen_parameter": 1.01, "slope_cm-1_per_GPa": 3.5, "kinetic_energy_and_motion": "O 100%; stretches La–O"}, {"frequency_cm-1": 314, "symmetry": "Eu", "allowed_in": "infrared", "gruneisen_parameter": 1.26, "slope_cm-1_per_GPa": 4.4, "kinetic_energy_and_motion": "O 91%; stretches La–O"}, {"frequency_cm-1": 459, "symmetry": "Eg", "allowed_in": "Raman", "gruneisen_parameter": 0.88, "slope_cm-1_per_GPa": 4.5, "kinetic_energy_and_motion": "O 100%; stretches La–O"}, {"frequency_cm-1": 469, "symmetry": "A2u", "allowed_in": "infrared", "gruneisen_parameter": 0.68, "slope_cm-1_per_GPa": 3.6, "kinetic_energy_and_motion": "O 90%; stretches La–O"}], "bulk_modulus_GPa": 89, "percent_change_of_axes_for_1_percent_of_volume": {"a": 0.26, "c": 0.49}}, "structure": {"origin_choice": 2, "cell": {"a": 3.98, "c": 8.536}, "sites": [["La", "2c", 0.25, 0.25, 0.3515], ["Cu", "2a", 0.75, 0.25, 0], ["O", "2b", 0.75, 0.25, 0.5], ["S", "2c", 0.25, 0.25, 0.8419]], "relaxed_in": "r²SCAN", "starting_structure": "a measured one from the Crystallography Open Database"}, "ground_state": {"method": "r²SCAN", "program": "dft", "energy_above_hull_meV_per_atom": 0, "magnetic_order": "none"}, "notes_on_the_results": {"notes": ["A separate calculation of its harmonic spectrum, by frozen waves, found no imaginary mode at its own wavevectors."]}, "run_times": {"this_property": ["r²SCAN relaxation in a fixed cell, 5 runs (8 atoms, 294 k-points): from 12 s (1 step) to 18 s (4 steps) on 4 vCPUs (AMD EPYC), summing to 76 s.", "r²SCAN DFPT Γ-point phonons with their ground state, 3 runs (8 atoms, 100 k-points): 12 to 15 s each on 16 vCPUs (AMD EPYC), summing to 42 s.", "Together these used 16 vCPU-minutes."]}}